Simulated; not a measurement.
{"formula": "FeS", "space_group": "Cmme", "property": "magnetic ordering temperature, exchange couplings and magnons", "method": {"name": "r²SCAN linear response, with a classical Monte Carlo", "program": "The DFT code and UppASD 6.0.2", "known_error": "On insulators it came within a fifth of the measured ordering temperature for 10 of 16 in our first test, but within a quarter for only 3 of 11 in a second, where it gave 0.5 to 5 times the measured one."}, "notes": ["The spins are turned slightly, with all the electrons free to relax, and the energy is mapped on E = −Σ J e·e over pairs of unit vectors, so a positive J favours parallel spins.", "The response is on a k-mesh of 108 points, with 172 empty bands and a smearing of 0.05 eV.", "The Curie–Weiss temperature is much rougher than an ordering temperature, and can have the wrong sign where couplings compete.", "With the same couplings, quantum spins S would have mean-field and Curie–Weiss temperatures (S + 1)/S times as large as these classical ones.", "For Cr, Mn, Fe and Ni, r²SCAN's couplings are about 1.1 to 1.7 times too strong (judging by Alaei et al., arXiv:2504.15764). Classical spins order too low, which partly hides that in the temperature.", "The remaining notes are on the crystal's structure and ground state.", "In square sheets of Fe in tetrahedra, r²SCAN gives moments that are too large, and often a gap. Real crystals with such sheets are mostly metals, with smaller moments or, as in FeSe and LiFeAs, no magnetic order.", "r²SCAN+rVV10 can choose the wrong magnetic order, or give one to a crystal that really has none."], "caution": "Some of these results are doubtful; see the notes after them.", "values": {"neel_temperature_K": null}, "structure": {"cell": {"a": 5.303, "b": 5.51, "c": 5.025}, "sites": [["Fe", "4a", 0.25, 0, 0], ["S", "4g", 0, 0.25, 0.2506]], "relaxed_in": "r²SCAN+rVV10", "starting_structure": "a calculated one from the Open Quantum Materials Database"}, "measured": ["Measurements find no magnetic order, at 10 K, by neutron diffraction, on a powder, for the crystal whose published structure has space group P4/nmm (quoted by Vivanco and Rodriguez, arXiv:1603.02334, 2016)."], "ground_state": {"method": "r²SCAN+rVV10", "program": "dft", "energy_above_hull_meV_per_atom": 0, "magnetic_order": "antiferromagnetic"}, "notes_on_the_results": {"notes": ["None of the figures below is given as a value, since r²SCAN gives its sheets of Fe a gap and moments that are probably false, and with those it orders FeTe at ten times its measured temperature.", "In this calculation it is an insulator. Its spins are Fe 3.26 μB, with what they induce around them.", "The chief couplings in meV, each with the first atom's number of such neighbours and how their spins lie: Fe–Fe +2.3 (2 at 2.65 Å, parallel), −102.5 (2 at 2.76 Å, opposed), −43.7 (4 at 3.82 Å, opposed), −3.2 (4 at 5.98 Å, opposed), +2.8 (4 at 6.12 Å, parallel), +0.16 (8 at 6.31 Å, parallel).", "All of one atom's couplings add up to: Fe +415 meV. In such a sum each counts as positive where it favours this order. The model fades them out between 7 and 14 Å, and each sum is of the faded ones, though the chief couplings are given whole. In the model, parallel spins lie 396 meV per spin above this order, with the structure held.", "In the model this order is stable against every small turn, so no spiral, canting or other order lies lower.", "In a classical Monte Carlo (UppASD) it orders at 929 K, against 1610 K in mean field. In one direction its order has next to no stiffness, since its layers or chains are hardly coupled or since couplings cancel, and a lone layer or chain of such spins never quite orders. So the Monte Carlo's figure is only an estimate: the temperature at which the order spreads across the finite sample that was simulated, or across one of its layers. Whether and where the real crystal orders would depend on its anisotropy and on quantum fluctuations, which are left out. The Curie–Weiss temperature is −1460 K for these classical spins.", "Magnons, by UppASD's linear spin-wave theory without anisotropy: their band is 264 meV wide, and long waves travel at 110 km/s in the fastest direction and 19 in the slowest.", "The remaining notes are on the crystal's structure and ground state.", "The crystal's relaxation moved far from the starting structure.", "The crystal's relaxation began in space group Cmce with 8 atoms in the primitive cell, and ended within 0.03 Å of the higher symmetry of space group Cmme."]}, "run_times": {"this_property": ["r²SCAN single point (16 atoms, 48 k-points, spin-polarised, light settings): 12 s on 4 vCPUs (AMD EPYC).", "r²SCAN single point with exchange couplings (16 atoms, 108 k-points, spin-polarised): 12 min on 16 vCPUs (AMD EPYC).", "UppASD, classical Heisenberg Monte Carlo temperature scan with the model's ground state and spin waves (8 spins and 1,216 couplings per cell, supercells of some thousands of spins): 81 s on 16 vCPUs (AMD EPYC).", "Together these used 3.7 vCPU-hours."]}}